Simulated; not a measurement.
{"formula": "CaHfNi2", "space_group": "P4/mmm", "property": "electric field gradients and quadrupole couplings", "method": {"name": "r²SCAN", "program": "our DFT code", "known_error": "In our tests on 74 crystals, 83 quadrupole couplings of various elements lay typically 10% from the measured ones, and within 25% four times in five, though small ones can be far off."}, "notes": ["The gradients are for atoms at rest. Vzz is the tensor's principal value of largest size. A coupling is the size of eQVzz/h, for the isotope's tabulated quadrupole moment Q (Stone, IAEA, INDC(NDS)-0833, 2021).", "Spin–orbit coupling is left out, which can move the gradients at and beside Hf. In our tests it moved some heavy elements' by next to nothing, and Bi's in Bi₂Se₃ by over half.", "The gradient at Ni is less sure than the known error says. In our repeats of gradients over 0.3 × 10²¹ V/m² that passed our other checks, our DFT code's and VASP's sizes differed by over a quarter at 17 of 48 sites of Ni and 12 of 44 of Ir, against 4% of all others."], "caution": "Some of these results are doubtful; see the notes after them.", "structure": {"cell": {"a": 3.231, "c": 6.857}, "sites": [["Ca", "1a", 0, 0, 0], ["Hf", "1b", 0, 0, 0.5], ["Ni", "2h", 0.5, 0.5, 0.3065]], "relaxed_in": "r²SCAN", "starting_structure": "a calculated one from the Alexandria database"}, "values": {"sites": {"Ca": {"Vzz_1e21_V_per_m2": -3.52, "asymmetry": 0.0, "Vzz_axis": "along c (towards a neighbouring Hf)", "isotope": "43Ca", "quadrupole_coupling_size_MHz": 3.48, "highest_NQR_line_MHz": 0.745}, "Hf": {"Vzz_1e21_V_per_m2": 18.2, "asymmetry": 0.0, "isotope": "177Hf", "quadrupole_coupling_size_MHz": 1485, "highest_NQR_line_MHz": 318}, "Ni": {"Vzz_1e21_V_per_m2": -4.05, "asymmetry": 0.0, "isotope": "61Ni", "quadrupole_coupling_size_MHz": 15.9, "highest_NQR_line_MHz": 7.93}}}, "ground_state": {"method": "r²SCAN", "program": "our DFT code", "energy_above_hull_meV_per_atom": 114, "magnetic_order": "none"}, "notes_on_the_results": {"notes": ["At Hf and Ni, a coarser mesh of k-points may change the gradient by up to a quarter, or by 0.04 × 10²¹ V/m² where it is small."]}, "run_times": {"this_property": ["Our DFT code, r²SCAN single point with electric field gradients (4 atoms, 13,750 k-points): 20 s on 16 vCPUs (Intel Xeon).", "Our DFT code, r²SCAN single point with electric field gradients (4 atoms, 5,408 k-points): 53 s on 4 vCPUs (Intel Xeon).", "Together these used 8.9 vCPU-minutes."]}}